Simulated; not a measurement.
{"formula": "Mn4BiSb3", "space_group": "Pmm2", "property": "Mössbauer parameters", "of": {"nucleus": "121Sb"}, "method": {"name": "r²SCAN", "program": "dft", "known_error": "In our tests its isomer shifts missed 16 measured ones by 0.5 mm/s on average, and its quadrupole couplings missed 83 measured ones of various elements, three of them Sb's, by 10% in the median."}, "notes": ["The parameters are for atoms at rest. Velocities are for the γ ray of 37.13 keV. The coupling is eQVzz, for the ground level's tabulated quadrupole moment Q of −543 mb (Stone, IAEA, INDC(NDS)-0833, 2021). A site's number counts its element's sites in the structure's order.", "The hyperfine field rests on the calculated magnetic order, leaves out its orbital and dipolar parts, and isn't given as a value. At Sb in Pd₂MnSb it was 15% too large (Phys. Rev. C 13, OSTI 7362589).", "The isomer shift is against InSb, from the density at the nucleus by a straight line that is fitted to the measured shifts of 16 sites. In our tests that line put InSb itself at +0.47 mm/s, and not at zero. How well it ranks similar crystals hasn't been tested.", "Spin–orbit coupling is left out, which can move the gradients at and beside Bi and Sb. In our tests it moved some heavy elements' by next to nothing, and Bi's in Bi₂Se₃ by over half.", "The gradients are those of the magnetic state, whose order, uneven filling of the orbitals or slight distortion can give a site a gradient or an asymmetry that the structure's symmetry forbids.", "The remaining notes are on the crystal's structure and ground state.", "r²SCAN can give a metal moments that are too large, or that the real one lacks, and can choose the wrong order.", "r²SCAN's large moments on Mn made several metals' volumes over 5% too large in our tests."], "values": {"sites": {"Sb1": {"isomer_shift_mm_per_s": 0.1, "quadrupole_coupling_mm_per_s": -1.58, "Vzz_1e21_V_per_m2": 3.6, "asymmetry": 0.03, "Vzz_axis": "along b", "contact_hyperfine_field_T": null}, "Sb2": {"isomer_shift_mm_per_s": -0.1, "quadrupole_coupling_mm_per_s": -1.21, "Vzz_1e21_V_per_m2": 2.77, "asymmetry": 0.24, "Vzz_axis": "along b", "contact_hyperfine_field_T": null}, "Sb3": {"isomer_shift_mm_per_s": -0.22, "quadrupole_coupling_mm_per_s": -1.08, "Vzz_1e21_V_per_m2": 2.46, "asymmetry": 0.28, "Vzz_axis": "along b", "contact_hyperfine_field_T": null}}, "mean_isomer_shift_mm_per_s": -0.07}, "structure": {"cell": {"a": 4.191, "b": 5.869, "c": 7.251}, "sites": [["Mn", "2g", 0, 0.2533, 0], ["Mn", "2h", 0.5, 0.2541, 0.4863], ["Bi", "1a", 0, 0, 0.6607], ["Sb", "1b", 0, 0.5, 0.3288], ["Sb", "1c", 0.5, 0, 0.1586], ["Sb", "1d", 0.5, 0.5, 0.8253]], "relaxed_in": "r²SCAN", "starting_structure": "a calculated one from the Materials Project"}, "ground_state": {"method": "r²SCAN", "program": "dft", "energy_above_hull_meV_per_atom": 3, "magnetic_order": "ferromagnetic"}, "notes_on_the_results": {"notes": ["At Sb1 the calculation gives a contact hyperfine field of +58.4 T, counted as positive along the crystal's net spin moment.", "At Sb2 the calculation gives a contact hyperfine field of +63.2 T, counted as positive along the crystal's net spin moment.", "At Sb3 the calculation gives a contact hyperfine field of +67.9 T, counted as positive along the crystal's net spin moment.", "By Löwdin's projections, Sb1's valence shell holds 1.77 s and 3.94 p electrons, of which the p orbital along the axis of Vzz holds 1.29 electrons, and the two across it 1.33 each on average; Sb2's valence shell holds 1.78 s and 3.92 p electrons, of which the p orbital along the axis of Vzz holds 1.29 electrons, and the two across it 1.32 each on average; Sb3's valence shell holds 1.79 s and 3.90 p electrons, of which the p orbital along the axis of Vzz holds 1.28 electrons, and the two across it 1.31 each on average. These counts move charge from anions to cations, so they compare only between sites with like neighbours, and to about 0.03 electron. In our tests an imbalance of under 0.2 electron followed the gradient poorly. In a few test crystals an s electron was worth about −19 mm/s of shift, and a p electron +1."]}, "run_times": {"this_property": ["r²SCAN single point with electric field gradients, 2 runs (8 atoms, spin-polarised): 91 s (1,056 k-points) and 2.4 min (2,240 k-points) on 16 vCPUs (AMD EPYC).", "r²SCAN single point (8 atoms, 480 k-points, spin-polarised): 54 s on 16 vCPUs (AMD EPYC).", "Together these used 77 vCPU-minutes."]}}